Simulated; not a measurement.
{"formula": "MgSiO3", "space_group": "Pnma", "property": "lattice thermal conductivity", "of": {"temperature_K": 300}, "method": {"name": "the phonons' Boltzmann equation with three-phonon, four-phonon and isotope scattering, and wave-like tunnelling between branches, on forces from r²SCAN", "program": "The DFT code, phono3py 4.13 and FourPhonon 1.3, with our own scripts for the force constants", "known_error": "In our test of r²SCAN near 300 K on 44 crystals that are bonded in three dimensions, it lay typically 13% above single crystals' measured values and 50% above polycrystals', and one in ten was off by a factor of 2."}, "notes": ["The crystal is taken as perfectly ordered, and any mixing of its elements on one kind of site, as in a solid solution, would usually lower the conductivity, and greatly if their masses differ widely.", "The conductivity is a mean over directions, for the perfect lattice as it is at 0 K, whether or not that survives to this temperature.", "The force constants were fitted to the forces in 70 randomly displaced supercells, with Born charges found by perturbation theory with r²SCAN.", "The strongest bonds set the cubic forces' share, which says little of a loosely held atom.", "The carriers' medians are weighted by the heat that each mode carries, and that of the free path needn't be the product of the other two. These medians follow whichever modes still carry the heat, so more scattering can raise them.", "Branches are counted from the lowest at each wavevector.", "The phonons' mesh has 315 wavevectors, and a listed mode's share of the heat is that of all its equivalent wavevectors together. The modes nearest Γ also stand for the longer waves that the mesh misses, so their shares, and those of the lowest frequencies, depend on the mesh.", "Tunnelling between branches is in the conductivity, and is left out of the shares of the heat and of the medians.", "The grains' walls are taken to scatter every phonon. The values by axis within one grain have the bulk crystal's tunnelling.", "An element's sites are numbered in the order in which the structure lists them.", "Wavevectors q are in the reciprocal axes of the conventional cell.", "The remaining notes are on the crystal's structure and ground state.", "The measured crystal that matches it was made under high pressure, and may be only metastable at normal pressure.", "A real form can lie above another if it is made at high pressure or temperature. DFT can also misrank two forms, as r²SCAN puts rutile above anatase, and hcp Co above bcc.", "The gap in r²SCAN is typically 20 to 30% too narrow, by our tests."], "values": {"conductivity_W_per_m_K": 16, "conductivity_by_axis_W_per_m_K": {"a": 15, "b": 16, "c": 16}, "isotopically_pure_conductivity_W_per_m_K": 16, "conductivity_in_100_nm_grains_W_per_m_K": 10, "conductivity_by_axis_within_one_100_nm_grain_W_per_m_K": {"a": 9.9, "b": 10, "c": 10}, "frequency_below_which_heat_is_carried_in_100_nm_grains_cm-1": {"50%": 166, "90%": 460}, "percent_of_heat_by_the_lowest_three_branches_in_100_nm_grains": 61, "lattice_thermal_diffusivity_mm2_per_s": 4.7, "isochoric_heat_capacity_MJ_per_m3_K": 3.3, "heat_carriers": {"median_free_path_nm": 52, "median_speed_km_per_s": 5.8, "median_lifetime_ps": 6.6, "percent_of_heat_capacity_that_carries_half_the_heat": 0.62}, "frequency_below_which_heat_is_carried_cm-1": {"50%": 131, "90%": 399}, "percent_of_heat_by_frequency_cm-1": {"0 to 100": 30, "100 to 200": 45, "200 to 300": 8, "300 to 400": 7, "400 to 500": 5, "500 to 600": 3, "over 600": 3}, "percent_of_heat_by_branch": {"1": 24, "2": 25, "3": 25, "4": 1, "5": 1, "6": 1, "7 to 60": 23}, "modes_that_carry_the_most_heat": [{"branch": 3, "at": "q = (1/7, 0, 0)", "equivalent_wavevectors": 2, "frequency_cm-1": 110, "speed_km_per_s": 11, "lifetime_ps": 16, "percent_of_heat": 4.2}, {"branch": 2, "at": "q = (0, 0, 1/9)", "equivalent_wavevectors": 2, "frequency_cm-1": 50, "speed_km_per_s": 6.4, "lifetime_ps": 60, "percent_of_heat": 3.9}, {"branch": 1, "at": "q = (0, 1/5, 0)", "equivalent_wavevectors": 2, "frequency_cm-1": 63, "speed_km_per_s": 6.4, "lifetime_ps": 43, "percent_of_heat": 3.9}, {"branch": 3, "at": "q = (0, 1/5, 1/9)", "equivalent_wavevectors": 4, "frequency_cm-1": 131, "speed_km_per_s": 10, "lifetime_ps": 11, "percent_of_heat": 3.6}, {"branch": 3, "at": "q = (0, 0, 1/9)", "equivalent_wavevectors": 2, "frequency_cm-1": 84, "speed_km_per_s": 11, "lifetime_ps": 19, "percent_of_heat": 3.5}, {"branch": 3, "at": "q = (1/7, 1/5, 1/9)", "equivalent_wavevectors": 8, "frequency_cm-1": 167, "speed_km_per_s": 9.4, "lifetime_ps": 5.6, "percent_of_heat": 3.0}, {"branch": 3, "at": "q = (0, 1/5, 0)", "equivalent_wavevectors": 2, "frequency_cm-1": 101, "speed_km_per_s": 10, "lifetime_ps": 13, "percent_of_heat": 2.8}, {"branch": 3, "at": "q = (1/7, 1/5, 0)", "equivalent_wavevectors": 4, "frequency_cm-1": 152, "speed_km_per_s": 10, "lifetime_ps": 6.8, "percent_of_heat": 2.6}], "heat_capacity_weighted_anharmonic_linewidth_percent_of_frequency": 1.2, "cubic_forces_at_classical_thermal_displacements_percent_of_harmonic": 10, "four_phonon_percent_of_heat_carrying_phonons_scattering": 8, "tunnelling_percent_of_conductivity": 5}, "measured": ["Measured: thermal conductivity 5.1 W/(m K) (perovskite, polycrystal, 298 K, thermal diffusivity).", "Measured: thermal conductivity 5.1 W/(m K) (perovskite, 300 K, dense body).", "Measured: thermal conductivity 5.1 W/(m K) (polycrystal, 295 K)."], "structure": {"cell": {"a": 4.933, "b": 6.899, "c": 4.774}, "sites": [["Mg", "4c", 0.0576, 0.25, 0.4849], ["Si", "4a", 0, 0, 0], ["O", "4c", 0.466, 0.25, 0.6034], ["O", "8d", 0.2015, 0.5534, 0.6965]], "relaxed_in": "r²SCAN", "starting_structure": "a measured one from the Crystallography Open Database"}, "ground_state": {"method": "r²SCAN", "program": "dft", "energy_above_hull_meV_per_atom": 201, "magnetic_order": "none"}, "notes_on_the_results": {"notes": ["The conductivity would be 9% higher without four-phonon scattering, and unchanged in the relaxation-time approximation.", "Our own correction for the longest sound waves, which phono3py's mesh samples poorly, gives 17% of the conductivity.", "Tunnelling isn't calculated again for the mean values without four-phonon scattering, with one isotope of each element and in grains, but is held at 0.83 W/(m K).", "By the fitted force constants, the lowest optical mode at Γ is 180 cm⁻¹, with 60% of its kinetic energy on O (57% on O2) and 34% on Mg; and the lowest mode of the waves that double the cell, at q = (0, 1/2, 0), is 148 cm⁻¹, moving the atoms mostly along c, with 46% of its kinetic energy on O (35% on O2 and 11% on O1), 28% on Mg and 26% on Si.", "A separate calculation of its harmonic spectrum, by frozen waves, found no imaginary mode at its own wavevectors.", "The remaining notes are on the crystal's structure and ground state.", "The crystal lies 201 meV per atom above another structure of this formula, a measured one (COD 1548551) in space group P2_1/c."]}, "run_times": {"this_property": ["Drawing of randomly displaced supercells: 4 s on 4 vCPUs (AMD EPYC).", "r²SCAN single point, 22 runs: from 11 s (60 atoms, 6 k-points) to 20 s (60 atoms, 2×2×2 k-mesh) on 4 vCPUs (AMD EPYC), summing to 5.5 min.", "r²SCAN single point, 52 runs: from 9 s (60 atoms, 12 k-points) to 45 s (100 atoms, 2×2×2 k-mesh) on 16 vCPUs, summing to 12 min.", "r²SCAN DFPT permittivity and Born charges with their ground state (20 atoms, 72 k-points, further k-points of its own for the field's response): 10 s on 16 vCPUs (AMD EPYC).", "phono3py and FourPhonon, phonon Boltzmann transport with three-phonon scattering and randomly sampled four-phonon processes, after a fit of force constants to given forces (20 atoms, 315 three-phonon q-points): 5.3 min on 16 vCPUs (Intel Xeon).", "Together these used 5.1 vCPU-hours."]}}